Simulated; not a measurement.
{"formula": "AgCuZnSnTe4", "space_group": "I-4", "property": "dielectric response", "method": {"name": "r²SCAN perturbation theory for the field, and r²SCAN+rVV10 finite displacements for the vibrations, at 0 K", "program": "dft", "known_error": "In our tests against measurements, in r²SCAN, electronic permittivities were typically 5% off (81 crystals)."}, "notes": ["HSE06, or a U, can also open a gap in a crystal that is really a metal, and an insulator's response then doesn't apply to it.", "The remaining notes are on the crystal's structure and ground state.", "The ground state's two gaps alone don't show whether spin–orbit coupling has inverted the bands.", "r²SCAN+rVV10 puts Cu's and Ag's filled d levels too high, so such a compound's gap is typically 0.6 to 1.1 eV too narrow, and can close."], "structure": {"cell": {"a": 6.198, "c": 12.423}, "sites": [["Ag", "2a", 0, 0, 0], ["Cu", "2b", 0, 0, 0.5], ["Zn", "2c", 0, 0.5, 0.25], ["Sn", "2d", 0, 0.5, 0.75], ["Te", "8g", 0.2263, 0.2468, 0.3807]], "relaxed_in": "r²SCAN+rVV10", "starting_structure": "a calculated one from the Open Quantum Materials Database"}, "values": {"static_permittivity": null, "electronic_permittivity": null, "ionic_permittivity": null, "refractive_index": null, "principal_refractive_indices": null, "birefringence": null, "reflectance_below_the_gap": null, "electronic_polarisability_Å3_per_formula_unit": null, "static_permittivity_tensor": null, "electronic_permittivity_tensor": null, "born_charges_e": null, "infrared_active_frequencies_cm-1": null, "permittivity_that_each_adds": null, "other_optical_frequencies_cm-1": null, "highest_polar_longitudinal_frequency_cm-1": null}, "ground_state": {"method": "r²SCAN+rVV10", "program": "dft", "energy_above_hull_meV_per_atom": 26, "magnetic_order": "none"}, "notes_on_the_results": {"notes": ["No permittivity is given. In r²SCAN+rVV10 the crystal has no gap, so it screens a steady field completely.", "The crystal has no gap in r²SCAN+rVV10, and a separate run found one of 0.44 eV in HSE06. Band gap in HSE06, with spin–orbit coupling: 0.20 eV, against 0.44 eV without it."]}}